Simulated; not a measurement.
{"formula": "Rb2PbHf3O8", "space_group": "R3m", "property": "refractive index and optical absorption", "method": {"name": "r²SCAN by independent particles, moved to HSE06's gap, without excitons, local fields, phonons or spin–orbit coupling", "program": "dft", "known_error": "In our tests on 54 crystals with direct gaps over 1.2 eV, it missed the refractive index measured below the gap by 3% on average, while Abbe numbers were about a quarter too high, and absorption near the edge was often only half the measured."}, "notes": ["If p, d or f levels of Pb form a band edge, spin–orbit coupling mixes them, which can shrink the spread between polarisations.", "The onsets share the error of HSE06's gap. In our tests on 56 compounds of Tl, Pb or Bi, HSE06 without spin–orbit coupling missed the measured gap by 0.5 eV on average, and was usually too wide.", "Coordinates of k are in the reciprocal axes of the conventional cell.", "The remaining notes are on the crystal's structure and ground state.", "The gap in r²SCAN is typically 20 to 30% too narrow, by our tests.", "With spin–orbit coupling a gap in r²SCAN is usually too narrow, so it needn't be nearer the real one than the gap without."], "caution": "Some of these results are doubtful; see the notes after them.", "values": {"refractive_index_at_long_wavelengths": 1.91, "electronic_permittivity": 3.63, "refractive_index_at_589_nm": 1.95, "refractive_index_at_589_nm_by_polarisation": {"across c": 1.99, "along c": 1.86}, "birefringence_at_long_wavelengths": 0.118, "birefringence_at_589_nm": 0.128, "abbe_number": 31, "onset_of_direct_absorption_at_1_per_μm_eV": 4.97, "onset_above_band_gap_eV": 0.05, "onset_of_direct_absorption_at_10_per_μm_eV": 5.17, "direct_absorption_at_589_nm_per_μm": 0, "efficiency_of_an_ideal_solar_cell_0.5_μm_thick_by_direct_absorption_percent": 0.0}, "structure": {"cell": {"a": 6.445, "c": 20.487}, "sites": [["Rb", "3a", 0, 0, 0], ["Rb", "3a", 0, 0, 0.3646], ["Pb", "3a", 0, 0, 0.6024], ["Hf", "9b", 0.1695, 0.8305, 0.8303], ["O", "3a", 0, 0, 0.2199], ["O", "3a", 0, 0, 0.7835], ["O", "9b", 0.1479, 0.8521, 0.1141], ["O", "9b", 0.1774, 0.8226, 0.5534]], "relaxed_in": "r²SCAN", "starting_structure": "a calculated one from the Alexandria database"}, "ground_state": {"method": "r²SCAN", "program": "dft", "energy_above_hull_meV_per_atom": 62, "magnetic_order": "none"}, "notes_on_the_results": {"notes": ["Every transition is moved up by 0.71 eV, which makes the least direct gap 4.95 eV, as in HSE06. The band gap in HSE06 is 4.92 eV, and without phonons nothing is absorbed between the two.", "The transition across r²SCAN's least direct gap, at the zone-boundary point k = (0, 0, 1.5), is allowed: its Kane energy 2|p|²/m is 1.76 eV, as a mean over polarisations (0.00 across c and 5.3 along c).", "Some polarisation reaches 1 per μm at 4.95 eV, and at 5.07 eV all of them do, a spread of 0.12 eV. By axis, it is first reached at 5.07 eV across c and 4.95 eV along c.", "Up to 12 eV, the mean ε₂, smoothed by 0.1 eV, has 5 peaks, of which the lowest in energy and the most prominent are 3.0 at 5.7 eV, 5.3 at 6.7 eV, 4.0 at 7.7 eV and 3.4 at 8.7 eV.", "Spin–orbit coupling, which is left out, narrows the least direct gap by 0.23 eV, and may move the onsets by as much."]}, "run_times": {"this_property": ["HSE06 single point with band energies (14 atoms, 25 k-points, bands at 6 k-points): 63 s on 16 vCPUs (Intel Xeon).", "r²SCAN single point with independent-particle optics (14 atoms, 108 k-points, 144 bands, k·p interpolation between the k-points): 2.2 min on 4 vCPUs (Intel Xeon).", "r²SCAN single point with independent-particle optics (14 atoms, 108 k-points, 1 k-point for the optics, 43 empty bands): 54 s on 4 vCPUs (Intel Xeon).", "Together these used 29 vCPU-minutes."]}}